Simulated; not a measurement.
{"formula": "CuWO4", "space_group": "P-1", "property": "lattice thermal conductivity", "of": {"temperature_K": 300}, "method": {"name": "the phonons' Boltzmann equation with three-phonon, four-phonon and isotope scattering but none by spins, and wave-like tunnelling between branches, on forces from r²SCAN", "program": "The DFT code, phono3py 4.13 and FourPhonon 1.3, with our own scripts for the force constants", "known_error": "In our test of r²SCAN near 300 K on 44 crystals that are bonded in three dimensions, it lay typically 13% above single crystals' measured values and 50% above polycrystals', and one in ten was off by a factor of 2. None of those was a metal or a magnet, or held hydrogen."}, "notes": ["The crystal is taken as perfectly ordered, and any mixing of its elements on one kind of site, as in a solid solution, would usually lower the conductivity, and greatly if their masses differ widely.", "The conductivity is a mean over directions, for the perfect lattice as it is at 0 K, whether or not that survives to this temperature.", "The force constants were fitted to the forces in 70 randomly displaced supercells, with Born charges found by perturbation theory with PBEsol+U, on the crystal as relaxed in that, with a U of 7 eV on Cu and 6.2 eV on W.", "The forces are those of the antiferromagnetic state that was calculated, at 0 K. Heat that the spins carry is left out, and so is their scattering of phonons. That scattering would lower the lattice's part, above all where the spins are disordered. In our test at 300 K, MnF₂, MnO and MnTe, and NiO and Fe₂O₃ with a U, came out at 0.7 to 1.4 times their measured conductivities, but Cr₂O₃ at 3.4 times.", "The strongest bonds set the cubic forces' share, which says little of a loosely held atom.", "The carriers' medians are weighted by the heat that each mode carries, and that of the free path needn't be the product of the other two. These medians follow whichever modes still carry the heat, so more scattering can raise them.", "The carriers' speed along a direction is only its part that way, and the figures that name no direction are of the mean.", "Branches are counted from the lowest at each wavevector.", "The phonons' mesh has 693 wavevectors, and a listed mode's share of the heat is that of all its equivalent wavevectors together. The modes nearest Γ also stand for the longer waves that the mesh misses, so their shares, and those of the lowest frequencies, depend on the mesh.", "Tunnelling between branches is in the conductivity, and is left out of the shares of the heat and of the medians.", "The heat capacity and the diffusivity too are the vibrations' alone.", "Wavevectors q are in the reciprocal axes of the conventional cell.", "The values leave out spin–orbit coupling.", "The remaining notes are on the crystal's structure and ground state.", "A crystal with this formula and space group has been made, but this one began from another, predicted structure, and needn't have the same arrangement of atoms.", "r²SCAN can choose the wrong magnetic order, or give one to a crystal that really has none."], "caution": "Some of these results are doubtful; see the notes after them.", "values": {"conductivity_W_per_m_K": 5.5, "conductivity_by_axis_W_per_m_K": {"a": 5.2, "b": 4.7, "c": 5.1}, "principal_conductivities_W_per_m_K": [3.4, 5.1, 7.8], "isotopically_pure_conductivity_W_per_m_K": 5.5, "conductivity_in_100_nm_grains_W_per_m_K": 3.5, "conductivity_by_axis_within_one_100_nm_grain_W_per_m_K": {"a": 3.3, "b": 2.9, "c": 3.5}, "frequency_below_which_heat_is_carried_in_100_nm_grains_cm-1": {"50%": 57, "90%": 247}, "percent_of_heat_by_the_lowest_three_branches_in_100_nm_grains": 74, "lattice_thermal_diffusivity_mm2_per_s": 2.5, "isochoric_heat_capacity_MJ_per_m3_K": 2.17, "heat_carriers": {"median_free_path_nm": 44, "median_speed_km_per_s": 2.5, "median_lifetime_ps": 15, "percent_of_heat_capacity_that_carries_half_the_heat": 0.87}, "heat_carriers_along_the_best_direction": {"median_speed_km_per_s": 2.1, "median_lifetime_ps": 14, "percent_of_heat_capacity_that_carries_half_the_heat": 0.5}, "heat_carriers_along_the_worst_direction": {"median_speed_km_per_s": 1.5, "median_lifetime_ps": 16, "percent_of_heat_capacity_that_carries_half_the_heat": 0.56}, "frequency_below_which_heat_is_carried_cm-1": {"50%": 45, "90%": 177}, "percent_of_heat_by_frequency_cm-1": {"0 to 50": 58, "50 to 100": 26, "100 to 150": 5, "150 to 200": 2, "200 to 250": 2, "250 to 300": 2, "over 300": 4}, "percent_of_heat_by_branch": {"1": 24, "2": 35, "3": 25, "4": 1, "5": 1, "6": 2, "7 to 36": 12}, "modes_that_carry_the_most_heat": [{"branch": 2, "at": "q = (0, 1/9, 0)", "equivalent_wavevectors": 2, "frequency_cm-1": 17, "speed_km_per_s": 2.5, "lifetime_ps": 310, "percent_of_heat": 4.6}, {"branch": 2, "at": "q = (1/11, 1/9, 0)", "equivalent_wavevectors": 2, "frequency_cm-1": 16, "speed_km_per_s": 3.9, "lifetime_ps": 110, "percent_of_heat": 4.1}, {"branch": 3, "at": "q = (1/11, 1/9, 0)", "equivalent_wavevectors": 2, "frequency_cm-1": 26, "speed_km_per_s": 3.5, "lifetime_ps": 80, "percent_of_heat": 2.4}, {"branch": 3, "at": "q = (0, 1/9, 1/7)", "equivalent_wavevectors": 2, "frequency_cm-1": 47, "speed_km_per_s": 5.6, "lifetime_ps": 24, "percent_of_heat": 2.0}, {"branch": 2, "at": "q = (0, 0, 1/7)", "equivalent_wavevectors": 2, "frequency_cm-1": 21, "speed_km_per_s": 2.9, "lifetime_ps": 77, "percent_of_heat": 1.8}, {"branch": 3, "at": "q = (1/11, 0, 0)", "equivalent_wavevectors": 2, "frequency_cm-1": 34, "speed_km_per_s": 5.7, "lifetime_ps": 22, "percent_of_heat": 1.6}, {"branch": 3, "at": "q = (0, 0, 1/7)", "equivalent_wavevectors": 2, "frequency_cm-1": 40, "speed_km_per_s": 5.0, "lifetime_ps": 23, "percent_of_heat": 1.5}, {"branch": 1, "at": "q = (1/11, 0, 0)", "equivalent_wavevectors": 2, "frequency_cm-1": 14, "speed_km_per_s": 2.5, "lifetime_ps": 100, "percent_of_heat": 1.5}], "heat_capacity_weighted_anharmonic_linewidth_percent_of_frequency": 2.1, "cubic_forces_at_classical_thermal_displacements_percent_of_harmonic": 14, "four_phonon_percent_of_heat_carrying_phonons_scattering": 8, "tunnelling_percent_of_conductivity": 4}, "structure": {"cell": {"a": 4.912, "b": 5.89, "c": 6.534, "alpha": 74.04, "beta": 91.72, "gamma": 70.98}, "sites": [["Cu", "2i", 0.1516, 0.2895, 0.1913], ["W", "2i", 0.3284, 0.3462, 0.6414], ["O", "2i", 0.0522, 0.2828, 0.4793], ["O", "2i", 0.1513, 0.3783, 0.8838], ["O", "2i", 0.4145, 0.957, 0.2545], ["O", "2i", 0.4515, 0.4478, 0.3432]], "relaxed_in": "r²SCAN", "starting_structure": "a calculated one from the Alexandria database"}, "ground_state": {"method": "r²SCAN", "program": "dft", "energy_above_hull_meV_per_atom": 45, "magnetic_order": "antiferromagnetic"}, "notes_on_the_results": {"notes": ["The direction of the lowest principal value lies 35° from b.", "The conductivity would be 9% higher without four-phonon scattering, and 2% lower in the relaxation-time approximation.", "Our own correction for the longest sound waves, which phono3py's mesh samples poorly, gives 14% of the conductivity.", "The grains' walls are taken to scatter every phonon. The conductivity in grains includes 0.24 W/(m K) of tunnelling, which was calculated again with the walls' scattering added to the modes' widths. The values by axis within one grain include tunnelling.", "Tunnelling isn't calculated again for the mean values without four-phonon scattering and with one isotope of each element, but is held at 0.24 W/(m K).", "By the fitted force constants, the lowest optical mode at Γ is 101 cm⁻¹, with 58% of its kinetic energy on W and 34% on Cu; and the lowest mode of the waves that double the cell, at q = (0, 0, 1/2), is 24 cm⁻¹, with 68% of its kinetic energy on W and 22% on O. Under 40 cm⁻¹ the fit can be off by tens of cm⁻¹, and can hide a weak instability. A mode can be low because its atoms are heavy, so these shares needn't show which atom is held most loosely.", "A separate calculation of its harmonic spectrum, by frozen waves, found no imaginary mode at its own wavevectors.", "The remaining notes are on the crystal's structure and ground state.", "Another structure of this formula, a measured one (COD 2101692) in space group P-1 too but with its atoms arranged differently, lies 40 meV per atom below the crystal.", "Without a U, the gap in r²SCAN of a compound with moments on an open d shell can be several times too narrow."]}, "run_times": {"this_property": ["Drawing of randomly displaced supercells: 2 s on 4 vCPUs (Intel Xeon).", "r²SCAN single point, 74 runs (spin-polarised): from 20 s (72 atoms, 2×2×2 k-mesh) to 3.3 min (120 atoms, 6 k-points) on 16 vCPUs, summing to 90 min.", "PBEsol+U single point, 4 runs (24 atoms, spin-polarised): from 9 s (18 k-points, light settings) to 32 s (30 k-points) on 4 vCPUs, summing to 77 s.", "PBEsol+U single point (24 atoms, 140 k-points, spin-polarised): 36 s on 16 vCPUs (AMD EPYC).", "PBEsol+U search for the lowest filling of the orbitals, 2 runs (24 atoms, 9 k-points, spin-polarised, light settings): 10 to 34 s each on 4 vCPUs.", "PBEsol+U relaxation (24 atoms, 30 k-points, spin-polarised, 8 steps): 14 s on 16 vCPUs (AMD EPYC).", "PBEsol+U single point with band energies, 3 runs (24 atoms, 140 k-points, spin-polarised): from 23 s (bands at 15 k-points) to 34 s (bands at 128 k-points) on 16 vCPUs (AMD EPYC), summing to 90 s.", "PBEsol+U DFPT permittivity and Born charges with their ground state (24 atoms, 50 k-points, further k-points of its own for the field's response, spin-polarised): 3.2 min on 16 vCPUs (Intel Xeon).", "phono3py and FourPhonon, phonon Boltzmann transport with three-phonon scattering and randomly sampled four-phonon processes, after a fit of force constants to given forces (12 atoms, 693 three-phonon q-points): 9.1 min on 16 vCPUs (Intel Xeon).", "Together these used 28 vCPU-hours."]}}